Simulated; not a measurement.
{"series": "on several surfaces: first InMe₃ dissociates at its bond to Me; and in this step the fragment gives Me to the face", "what_changes": "the surface", "about": "These values are gathered from the members' own records, and the series may have further members that aren't given here. A pair of members is compared in the methods that have both. The methods disagree on it if two put it in opposite orders, each by more than any stated margin, and it's otherwise too close to tell if one is within that margin. Signs are counted likewise. A percentage is null where the mean size is within the margin. Agreement between methods doesn't show that they're right.", "quantities": [{"quantity": "the barrier from the lowest earlier minimum on the surface to the saddle, in eV", "methods_and_checks": ["Plane-wave PAW DFT on slabs in the DFT code, with no zero-point terms. A learned potential proposed the structures, r²SCAN+rVV10 converged them, and any other method is a single point on those. This sort of step hasn't been checked against measurements. Where 17 of our saddles' energies from the gas were set against experiments, mostly for small molecules on silicon and metals, r²SCAN+rVV10 was off by 0.38 eV on average (70% of their mean size), and too low in 16. On the same structures the error was 0.30 eV (55%) in rev-vdW-DF2, 0.28 eV (51%) in RPBE. RPBE has no dispersion term, so can put a state that dispersion binds, as it does a large adsorbed molecule, far too high. The methods' agreement is therefore also counted without it."], "members": [{"member": "bare Ge(100), with buckled dimers (p(2×2))", "r²SCAN+rVV10": 0.37, "HSE06-D3(BJ)": 0.34, "rev-vdW-DF2": 0.33, "RPBE": 0.37}, {"member": "bare TiN(100)", "note": "Its own record lists a doubt. The program warned of one of its states in rev-vdW-DF2 and RPBE.", "r²SCAN+rVV10": 0.13, "rev-vdW-DF2": 0.09, "RPBE": 0.03}, {"member": "bare cubic TaN(100), distorted", "note": "Only a later part of the step has a saddle."}, {"member": "bare wurtzite ZnO(10-10)", "r²SCAN+rVV10": 0.78, "HSE06-D3(BJ)": 0.87, "rev-vdW-DF2": 0.58, "RPBE": 0.36}], "agreement": {"margin": 0.03, "all methods but RPBE": {"on_each_member's_sign": {"agree": 3, "disagree": 0}, "on_each_pair's_order": {"agree": 3, "disagree": 0}}, "all methods": {"on_each_member's_sign": {"agree": 2, "disagree": 0, "too_close_to_tell": 1}, "on_each_pair's_order": {"agree": 2, "disagree": 0, "too_close_to_tell": 1}}, "rev-vdW-DF2 against r²SCAN+rVV10": {"on_each_member's_sign": {"agree": 3, "disagree": 0}, "on_each_pair's_order": {"agree": 3, "disagree": 0}, "mean_difference": -0.0933, "mean_absolute_difference_as_percent_of_the_mean_size": 21.9, "mean_absolute_difference_in_changes_between_members_as_percent_of_their_mean_size": 24.6}, "HSE06-D3(BJ) against r²SCAN+rVV10": {"on_each_member's_sign": {"agree": 2, "disagree": 0}, "on_each_pair's_order": {"agree": 1, "disagree": 0}, "mean_difference": 0.03, "mean_absolute_difference_as_percent_of_the_mean_size": 10.4, "mean_absolute_difference_in_changes_between_members_as_percent_of_their_mean_size": 29.3}, "RPBE against r²SCAN+rVV10": {"on_each_member's_sign": {"agree": 2, "disagree": 0, "too_close_to_tell": 1}, "on_each_pair's_order": {"agree": 2, "disagree": 0, "too_close_to_tell": 1}, "mean_difference": -0.173, "mean_absolute_difference_as_percent_of_the_mean_size": 40.6, "mean_absolute_difference_in_changes_between_members_as_percent_of_their_mean_size": 64.6}}}, {"quantity": "the largest rise on the whole way from the reactants to the products, any desorption included, in eV", "methods_and_checks": ["Plane-wave PAW DFT on slabs in the DFT code, with no zero-point terms. A learned potential proposed the structures, r²SCAN+rVV10 converged them, and any other method is a single point on those. This sort of step hasn't been checked against measurements. Where 17 of our saddles' energies from the gas were set against experiments, mostly for small molecules on silicon and metals, r²SCAN+rVV10 was off by 0.38 eV on average (70% of their mean size), and too low in 16. On the same structures the error was 0.30 eV (55%) in rev-vdW-DF2, 0.28 eV (51%) in RPBE. RPBE has no dispersion term, so can put a state that dispersion binds, as it does a large adsorbed molecule, far too high. The methods' agreement is therefore also counted without it."], "members": [{"member": "bare Ge(100), with buckled dimers (p(2×2))", "r²SCAN+rVV10": 0.37, "HSE06-D3(BJ)": 0.34, "rev-vdW-DF2": 0.33, "RPBE": 0.37}, {"member": "bare TiN(100)", "note": "Its own record lists a doubt. The program warned of one of its states in rev-vdW-DF2 and RPBE.", "r²SCAN+rVV10": 0.13, "rev-vdW-DF2": 0.09, "RPBE": 0.03}, {"member": "bare cubic TaN(100), distorted", "note": "Only a later part of the step has a saddle."}, {"member": "bare wurtzite ZnO(10-10)", "r²SCAN+rVV10": 0.78, "HSE06-D3(BJ)": 0.87, "rev-vdW-DF2": 0.58, "RPBE": 0.36}], "agreement": {"margin": 0.03, "all methods but RPBE": {"on_each_member's_sign": {"agree": 3, "disagree": 0}, "on_each_pair's_order": {"agree": 3, "disagree": 0}}, "all methods": {"on_each_member's_sign": {"agree": 2, "disagree": 0, "too_close_to_tell": 1}, "on_each_pair's_order": {"agree": 2, "disagree": 0, "too_close_to_tell": 1}}, "rev-vdW-DF2 against r²SCAN+rVV10": {"on_each_member's_sign": {"agree": 3, "disagree": 0}, "on_each_pair's_order": {"agree": 3, "disagree": 0}, "mean_difference": -0.0933, "mean_absolute_difference_as_percent_of_the_mean_size": 21.9, "mean_absolute_difference_in_changes_between_members_as_percent_of_their_mean_size": 24.6}, "HSE06-D3(BJ) against r²SCAN+rVV10": {"on_each_member's_sign": {"agree": 2, "disagree": 0}, "on_each_pair's_order": {"agree": 1, "disagree": 0}, "mean_difference": 0.03, "mean_absolute_difference_as_percent_of_the_mean_size": 10.4, "mean_absolute_difference_in_changes_between_members_as_percent_of_their_mean_size": 29.3}, "RPBE against r²SCAN+rVV10": {"on_each_member's_sign": {"agree": 2, "disagree": 0, "too_close_to_tell": 1}, "on_each_pair's_order": {"agree": 2, "disagree": 0, "too_close_to_tell": 1}, "mean_difference": -0.173, "mean_absolute_difference_as_percent_of_the_mean_size": 40.6, "mean_absolute_difference_in_changes_between_members_as_percent_of_their_mean_size": 64.6}}}, {"quantity": "the reaction energy, in eV", "methods_and_checks": ["Plane-wave PAW DFT on slabs in the DFT code, with no zero-point terms. A learned potential proposed the structures, r²SCAN+rVV10 converged them, and any other method is a single point on those. This sort of step hasn't been checked against measurements. Where 17 of our saddles' energies from the gas were set against experiments, mostly for small molecules on silicon and metals, r²SCAN+rVV10 was off by 0.38 eV on average (70% of their mean size), and too low in 16. On the same structures the error was 0.30 eV (55%) in rev-vdW-DF2, 0.28 eV (51%) in RPBE. RPBE has no dispersion term, so can put a state that dispersion binds, as it does a large adsorbed molecule, far too high. The methods' agreement is therefore also counted without it."], "members": [{"member": "bare Ge(100), with buckled dimers (p(2×2))", "r²SCAN+rVV10": -1.08, "HSE06-D3(BJ)": -1.11, "rev-vdW-DF2": -0.91, "RPBE": -0.83}, {"member": "bare TiN(100)", "note": "Its own record lists a doubt. The program warned of one of its states in rev-vdW-DF2 and RPBE.", "r²SCAN+rVV10": 0.08, "rev-vdW-DF2": 0.0, "RPBE": -0.11}, {"member": "bare cubic TaN(100), distorted", "note": "Its value was withheld."}, {"member": "bare wurtzite ZnO(10-10)", "note": "In RPBE another of its products lies lower.", "r²SCAN+rVV10": 0.71, "HSE06-D3(BJ)": 0.79, "rev-vdW-DF2": 0.59, "RPBE": 0.4}], "agreement": {"margin": 0.03, "all methods but RPBE": {"on_each_member's_sign": {"agree": 2, "disagree": 0, "too_close_to_tell": 1}, "on_each_pair's_order": {"agree": 3, "disagree": 0}}, "all methods": {"on_each_member's_sign": {"agree": 2, "disagree": 1}, "on_each_pair's_order": {"agree": 3, "disagree": 0}}, "rev-vdW-DF2 against r²SCAN+rVV10": {"on_each_member's_sign": {"agree": 2, "disagree": 0, "too_close_to_tell": 1}, "on_each_pair's_order": {"agree": 3, "disagree": 0}, "mean_difference": -0.01, "mean_absolute_difference_as_percent_of_the_mean_size": 19.8, "mean_absolute_difference_in_changes_between_members_as_percent_of_their_mean_size": 16.2}, "HSE06-D3(BJ) against r²SCAN+rVV10": {"on_each_member's_sign": {"agree": 2, "disagree": 0}, "on_each_pair's_order": {"agree": 1, "disagree": 0}, "mean_difference": 0.025, "mean_absolute_difference_as_percent_of_the_mean_size": 6.1, "mean_absolute_difference_in_changes_between_members_as_percent_of_their_mean_size": 6.1}, "RPBE against r²SCAN+rVV10": {"on_each_member's_sign": {"agree": 2, "disagree": 1}, "on_each_pair's_order": {"agree": 3, "disagree": 0}, "mean_difference": -0.0833, "mean_absolute_difference_as_percent_of_the_mean_size": 40.1, "mean_absolute_difference_in_changes_between_members_as_percent_of_their_mean_size": 31.3}}}]}